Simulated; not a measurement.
{"series": "Loss of NH2 from Zr(NH2)2Z2 as a radical, in the gas", "what_changes": "the ligand Z, which stays", "about": "These values are gathered from the members' own records, and the series may have further members that aren't given here. A pair of members is compared in the methods that have both. The methods disagree on it if two put it in opposite orders, each by more than any stated margin, and it's otherwise too close to tell if one is within that margin. Signs are counted likewise. A percentage is null where the mean size is within the margin. Agreement between methods doesn't show that they're right.", "quantities": [{"quantity": "the reaction's enthalpy at 298 K, in kJ/mol", "methods_and_checks": ["Single points, in Gaussian bases, on PBE0-D3(BJ) structures, with shared vibrational and spin–orbit terms. CCSD(T) is in a triple-zeta basis, with MP2's correction to quadruple zeta. A member may never have been made. The check that follows covers only the members that are marked as within it. On 30 measured transition metals' bond enthalpies (nearly all to F, Cl or methyl, and none of them to Zr or Hf), ωB97M-V is off by a mean of 18 kJ/mol (4.8%), and passes the marks that were set beforehand."], "members": [{"member": "ZrCp2(NH2)2 (Z = Cp)", "ωB97M-V": 336.2, "PBE0-D3(BJ)": 321.7, "r²SCAN-D4": 319.9, "ωB97M(2)": 339.9, "CCSD(T)": 334.6}, {"member": "ZrCl2(NH2)2 (Z = Cl)", "ωB97M-V": 413.5, "PBE0-D3(BJ)": 403.8, "r²SCAN-D4": 398.1, "ωB97M(2)": 414.4, "CCSD(T)": 411.0}, {"member": "Zr(NH2)2(NMe2)2 (Z = NMe2, dimethylamido)", "ωB97M-V": 417.8, "PBE0-D3(BJ)": 398.6, "r²SCAN-D4": 390.9, "ωB97M(2)": 415.4, "CCSD(T)": 410.1}], "agreement": {"margin": 4.0, "all methods": {"on_each_member's_sign": {"agree": 3, "disagree": 0}, "on_each_pair's_order": {"agree": 2, "disagree": 1}}, "PBE0-D3(BJ) against ωB97M-V": {"on_each_member's_sign": {"agree": 3, "disagree": 0}, "on_each_pair's_order": {"agree": 2, "disagree": 1}, "mean_difference": -14.5, "mean_absolute_difference_as_percent_of_the_mean_size": 3.7, "mean_absolute_difference_in_changes_between_members_as_percent_of_their_mean_size": 11.6}, "r²SCAN-D4 against ωB97M-V": {"on_each_member's_sign": {"agree": 3, "disagree": 0}, "on_each_pair's_order": {"agree": 2, "disagree": 1}, "mean_difference": -19.5, "mean_absolute_difference_as_percent_of_the_mean_size": 5.0, "mean_absolute_difference_in_changes_between_members_as_percent_of_their_mean_size": 14.1}, "ωB97M(2) against ωB97M-V": {"on_each_member's_sign": {"agree": 3, "disagree": 0}, "on_each_pair's_order": {"agree": 2, "disagree": 0, "too_close_to_tell": 1}, "mean_difference": 0.733, "mean_absolute_difference_as_percent_of_the_mean_size": 0.6, "mean_absolute_difference_in_changes_between_members_as_percent_of_their_mean_size": 7.5}, "CCSD(T) against ωB97M-V": {"on_each_member's_sign": {"agree": 3, "disagree": 0}, "on_each_pair's_order": {"agree": 2, "disagree": 0, "too_close_to_tell": 1}, "mean_difference": -3.93, "mean_absolute_difference_as_percent_of_the_mean_size": 1.0, "mean_absolute_difference_in_changes_between_members_as_percent_of_their_mean_size": 7.5}}}, {"quantity": "the length of the bond that breaks, in Å", "methods_and_checks": ["Relaxed in PBE0-D3(BJ), in the DFT code. On 33 measured gas-phase bond lengths, PBE0-D3(BJ) is off by a mean of 0.009 Å (0.5%), and passes the marks that were set beforehand."], "members": [{"member": "ZrCp2(NH2)2 (Z = Cp)", "PBE0-D3(BJ)": 2.08}, {"member": "ZrCl2(NH2)2 (Z = Cl)", "PBE0-D3(BJ)": 2.008}, {"member": "Zr(NH2)2(NMe2)2 (Z = NMe2, dimethylamido)", "PBE0-D3(BJ)": 2.062}]}]}